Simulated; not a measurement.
{"formula": "LiN3", "space_group": "C2/m", "property": "relaxed structure and ground state", "method": {"name": "BLYP", "program": "dft", "in_general": "The crystal is relaxed with density functional theory in a plane-wave PAW code, using BLYP, a GGA functional, with spin. DFT starts from a learned potential's guess (PET-MAD or PET-OMat) where that lies near the starting structure, and from the starting structure too where the guess goes far. A few collinear magnetic orders are tried wherever a moment survives, and the relaxation keeps the starting symmetry unless such an order lowers it. All this is at 0 K, for perfectly ordered crystals, without zero-point energy, spin–orbit coupling, a Hubbard U or long-range dispersion forces."}, "structure": {"cell": {"a": 5.803, "b": 3.393, "c": 5.14, "beta": 110.53}, "sites": [["Li", "2a", 0, 0, 0], ["N", "2d", 0, 0.5, 0.5], ["N", "4i", 0.408, 0, 0.2551]], "relaxed_in": "BLYP", "starting_structure": "a calculated one from the Materials Project", "before_relaxation": {"space_group": "C2/m", "cell": {"a": 5.503, "b": 3.269, "c": 4.84, "beta": 104.78}, "sites": [["Li", "2a", 0, 0, 0], ["N", "2d", 0, 0.5, 0.5], ["N", "4i", 0.3846, 0, 0.2592]]}}, "values": {"volume_Å3_per_atom": 11.85, "density_g_per_cm3": 1.72, "formation_energy_eV_per_atom": -0.052, "band_gap_eV": 3.68, "least_direct_gap_eV": 4.2, "magnetic_order": "none"}, "notes_on_the_results": {"notes": ["Relaxed LiN₃: space group C2/m, 4 atoms in the primitive cell, 11.85 Å³ per atom, 1.72 g/cm³", "Neighbours: Li has 6 N (2 at 2.27 and 4 at 2.32 Å) [LiN₆ octahedron, angles 86 to 94°]. N1 has 2 N at 1.18 Å (180° apart). N2 has 1 N at 1.18 Å and 3 Li (1 at 2.27 and 2 at 2.32 Å). The shortest Li–Li distance is 3.36 Å.", "Formation energy: −0.052 eV per atom, from bcc Li (space group Im-3m) and N₂ molecules.", "Magnetism: no moments survive from a start with parallel spins.", "Band gap (BLYP): 3.68 eV, indirect, from the zone-boundary point k = (0, 0, 0.5) to the zone-boundary point k = (1, 0, −0.5). The least direct gap is 4.20 eV, at the zone-boundary point k = (0.5, 0.5, −0.5). Here k is in the reciprocal axes of the conventional cell."]}, "run_times": {"this_calculation": ["BLYP single point (4 atoms, 196 k-points, spin-polarised): 3 s on 4 vCPUs (AMD EPYC).", "BLYP relaxation, 3 runs (4 atoms): from 3 s (196 k-points, 2 steps) to 5 s (196 k-points, 10 steps) on 4 vCPUs (AMD EPYC), summing to 12 s.", "BLYP single point with band energies, 3 runs (4 atoms, 196 k-points): from 3 s (bands at 37 k-points) to 5 s (bands at 299 k-points) on 4 vCPUs (AMD EPYC), summing to 12 s.", "Together these used 1.8 vCPU-minutes."]}}